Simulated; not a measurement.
{"formula": "La2NiPt3Sb4", "space_group": "P-4m2", "property": "optical response and colour of a metal", "method": {"name": "r²SCAN", "program": "dft", "known_error": "In our tests on 21 metals, its reflectance near 633 nm missed the measured one by 4 percentage points in the median, but by 19 to 28 in copper, TiN and AuAl₂, and in an earlier test by 38 in VN."}, "notes": ["The spectrum is that of independent particles, without local fields or spin–orbit coupling. The free electrons' damping isn't calculated, but taken as 0.1 eV. The transitions between bands are smeared by 0.1 eV, and their lifetimes, which would smooth peaks and dips, are left out.", "A reflectance is a flat surface's at normal incidence, and the colour is that of its mirror reflection in daylight. They and ε are means over polarisations. The film is free-standing and has that mean ε, and the sunlight is AM1.5G. The sphere is far smaller than the wavelength, and a value for a range is a mean over photon energy.", "r²SCAN misplaces the f levels of La, so the transitions from or to them are unreliable.", "The lowest plasmon is taken as the first energy at which ε₁ rises through zero with an ε₂ under 2, or under 5 if that zero is sharp. The strongest peak of energy loss can lie far higher. Over 8 eV ε₁ often grazes zero, so the plasmon can be many eV wide, and another zero could have counted. Its energy hasn't been tested against measurement."], "values": {"unscreened_plasma_energy_of_free_electrons_eV": 3.61, "least_unscreened_plasma_energy_over_polarisations_eV": 2.63, "polarisation_of_plasmon_and_onset": "across c", "lowest_plasmon_eV": 14.57, "interband_onset_eV": null, "reflectance_percent": {"450 nm": 45, "550 nm": 49, "633 nm": 52, "650 nm": 52}, "permittivity_at_633_nm": {"ε1": 0.9, "ε2": 18}, "interband_ε2": {"0.5 eV": 67, "0.75 eV": 47, "1 eV": 23, "1.25 eV": 18, "1.5 eV": 17, "2 eV": 17, "3 eV": 12, "5 eV": 8.2}, "colour_CIELAB": {"L*": 76, "a*": 0, "b*": 5, "C*": 5}, "sunlight_absorbed_by_an_opaque_piece_percent": 46, "daylight_through_a_10_nm_film_percent": 28, "width_of_hyperbolic_range_eV": 0.0, "absorption_of_a_small_sphere_in_water_um2_per_um3": {"400 to 700 nm": 17, "700 to 1350 nm": 6.8}, "mean_interband_ε2_from_800_to_2500_nm": 31}, "structure": {"cell": {"a": 4.633, "c": 10.477}, "sites": [["La", "2g", 0, 0.5, 0.235], ["Ni", "1a", 0, 0, 0], ["Pt", "1b", 0.5, 0.5, 0], ["Pt", "2g", 0, 0.5, 0.6279], ["Sb", "1c", 0.5, 0.5, 0.5], ["Sb", "1d", 0, 0, 0.5], ["Sb", "2g", 0, 0.5, 0.8779]], "relaxed_in": "r²SCAN", "starting_structure": "a calculated one from the Alexandria database"}, "ground_state": {"method": "r²SCAN", "program": "dft", "energy_above_hull_meV_per_atom": 54, "magnetic_order": "none"}, "notes_on_the_results": {"notes": ["The free electrons' plasma energy is 3.61 eV (4.0 across c and 2.6 along c). The plasmon is given for light polarised across c, where the crystal conducts best. That polarisation's ε₁ first rises through zero at 1.40 eV, but with an ε₂ of 20 that is too damped to count as a plasmon. The lowest zero that is sharp, or has little loss, is the plasmon at 14.57 eV.", "For light polarised across c, the ε₂ of the transitions between bands is already over 1 at 0.3 eV, the lowest energy that is looked at, so no onset is given. A clear window, in which it stays under 1 just above the plasmon, is looked for only where the plasmon lies under 5 eV.", "At 633 nm, by axis, ε is −2.1 + 18i across c and 7.0 + 18i along c. Depending on the polarisation, it reflects 54% across c and 48% along c, a contrast of 6 points.", "The absorption of a small sphere of it in water has no strong, clear peak between 0.5 and 5 eV, but rises to 51 μm² per μm³ by 5 eV. The sphere's plasmon needs ε₁ near −3.5 and a small ε₂.", "From 1.80 eV to 2.73 eV, ε₁ is negative for one polarisation and positive for another, and that is the widest of several such stretches. But to count as hyperbolic it has to be larger in size than ε₂ in both, and no such range is 0.05 eV wide. Within that stretch it comes nearest at 1.96 eV, where ε is −2.1 + 18i across c and 7.0 + 19i along c."]}, "run_times": {"this_property": ["r²SCAN single point with independent-particle optics (10 atoms, 294 k-points, 147-point k-mesh for the optics, 186 bands, k·p interpolation between the k-points): 2.4 min on 4 vCPUs (AMD EPYC)."]}}